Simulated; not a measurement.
{"series": "Knocking the modifier's own atom off bare Al(110), along the normal (2 in the cell, or 2.2 per nm²)", "what_changes": "the modifier, and with it the site", "about": "These values are gathered from the members' own records, and the series may have further members that aren't given here. A pair of members is compared in the methods that have both. The methods disagree on it if two put it in opposite orders, each by more than any stated margin, and it's otherwise too close to tell if one is within that margin. Signs are counted likewise. A percentage is null where the mean size is within the margin. Agreement between methods doesn't show that they're right.", "quantities": [{"quantity": "the least kick that takes it off, in eV", "methods_and_checks": ["Molecular dynamics in r²SCAN in VASP, on few k-points, with each threshold found to within 3%. Where surfaces are compared, each has one site, chosen for its few bonds to the host, and beside a foreign atom if any is. It needn't be the easiest site. A group's atoms all get the same velocity, and the threshold for a recoil of just one of them could be quite different. A sample was searched again in other functionals. Three thresholds in r²SCAN were checked against electron-beam damage. A threshold's largest part is the energy to free an atom, which was checked by 24 elements' cohesive energies, without zero-point or spin–orbit terms. In r²SCAN those are a mean of 0.36 eV (6%) off, and the differences between elements 0.51 eV (25%), of which 94% have the right sign. The three thresholds meet the marks that were set beforehand, but those differences miss theirs, of 20%, so a comparison between elemental solids is rough."], "members": [{"member": "added Br: Br from atom 64, with 1 bond to Al", "note": "BrAl leaves.", "r²SCAN": 3.3}, {"member": "added Cl: Cl from atom 64, with 1 bond to Al", "r²SCAN": 5.01}, {"member": "added F: F from atom 64, with 1 bond to Al", "r²SCAN": 6.65}, {"member": "added O: O from atom 64, with 3 bonds to Al", "r²SCAN": 9.19}]}, {"quantity": "the frozen removal energy, in eV", "methods_and_checks": ["In VASP, on few k-points. The energy to take the kicked atoms far away with every atom frozen, theirs and the slab's, as single points on the r²SCAN structure. The slab and the free atoms are each neutral, and each the lowest that a few starting spins led to. The other methods start from r²SCAN's electronic states, and only rVV10 has long-range dispersion. Nothing relaxes, so it's more than a desorption energy. It can't be measured."], "members": [{"member": "added Br: Br from atom 64, with 1 bond to Al", "r²SCAN": 3.33, "r²SCAN+rVV10": 3.44, "PBEsol": 3.41, "RPBE": 2.95}, {"member": "added Cl: Cl from atom 64, with 1 bond to Al", "r²SCAN": 3.79, "r²SCAN+rVV10": 3.88, "PBEsol": 3.94, "RPBE": 3.5}, {"member": "added F: F from atom 64, with 1 bond to Al", "r²SCAN": 5.48, "r²SCAN+rVV10": 5.51, "PBEsol": 5.71, "RPBE": 5.21}, {"member": "added O: O from atom 64, with 3 bonds to Al", "r²SCAN": 7.39, "r²SCAN+rVV10": 7.46, "PBEsol": 7.73, "RPBE": 6.83}], "agreement": {"margin": 0.1, "all methods": {"on_each_member's_sign": {"agree": 4, "disagree": 0}, "on_each_pair's_order": {"agree": 6, "disagree": 0}}, "r²SCAN+rVV10 against r²SCAN": {"on_each_member's_sign": {"agree": 4, "disagree": 0}, "on_each_pair's_order": {"agree": 6, "disagree": 0}, "mean_difference": 0.075, "mean_absolute_difference_as_percent_of_the_mean_size": 1.5, "mean_absolute_difference_in_changes_between_members_as_percent_of_their_mean_size": 1.9}, "PBEsol against r²SCAN": {"on_each_member's_sign": {"agree": 4, "disagree": 0}, "on_each_pair's_order": {"agree": 6, "disagree": 0}, "mean_difference": 0.2, "mean_absolute_difference_as_percent_of_the_mean_size": 4.0, "mean_absolute_difference_in_changes_between_members_as_percent_of_their_mean_size": 6.2}, "RPBE against r²SCAN": {"on_each_member's_sign": {"agree": 4, "disagree": 0}, "on_each_pair's_order": {"agree": 6, "disagree": 0}, "mean_difference": -0.375, "mean_absolute_difference_as_percent_of_the_mean_size": 7.5, "mean_absolute_difference_in_changes_between_members_as_percent_of_their_mean_size": 6.9}}}]}